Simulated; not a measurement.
{"formula": "Rb2TaNiS4", "space_group": "Fddd", "property": "magnetic ground state among collinear orders", "method": {"name": "r²SCAN+rVV10", "program": "dft", "known_error": "On insulators without a U in our tests, it told rightly whether a magnet has a net moment or is an antiferromagnet in 124 of 135, missed measured ordered moments by 0.4 μB on average, and gave an order to 9 of 22 that really have none. Its competing phases and elements may have used any of our builds. Put on one zero, their energies agreed within 0.13 meV per atom in nine of ten, but about one magnetic run in fifty ended in another state."}, "notes": ["The moments are spins alone, and a site's is that within a sphere whose radius is about 0.4 of its atom's shortest bond.", "The values with spin–orbit coupling rest on a further run, with no atom moved and the spins started along c. All the others leave it out.", "r²SCAN's large moments can open a gap in a chalcogenide or pnictide of Fe, Co or Ni that is really a metal, as FeSe is, though a real gap may also be over twice as wide."], "caution": "Some of these results are doubtful; see the notes after them.", "values": {"magnetic_order": "ferromagnetic", "kind_of_order_is_decided_in_this_method": false, "net_moment_μB_per_formula_unit": 1.0, "magnetisation_T": 0.054, "site_moments_μB": {"Ni": 0.82, "S": 0.03}, "with_spin_orbit": {"sizes_of_spin_moments_μB": {"Ni": 0.82}, "net_spin_moment_μB_per_formula_unit": 1.0}, "without_it_on_the_same_k_points": {"sizes_of_spin_moments_μB": {"Ni": 0.82}, "net_spin_moment_μB_per_formula_unit": 1.0}, "list_of_orders": [{"order": "parallel spins", "energy_meV_per_magnetic_atom": 0}, {"order": "spins opposed in none of the Ni–Ni pairs at 5.55 Å, half at 6.94 Å and none at 7.15 Å", "energy_meV_per_magnetic_atom": 0.1}, {"order": "spins opposed in none of the Ni–Ni pairs at 5.55 Å, all at 6.94 Å and none at 7.15 Å", "energy_meV_per_magnetic_atom": 0.1}, {"order": "spins opposed in none of the Ni–Ni pairs at 5.55 Å, half at 6.94 Å and all at 7.15 Å", "energy_meV_per_magnetic_atom": 0.4}, {"order": "spins opposed in all of the Ni–Ni pairs at 5.55 Å, 1/4 at 6.94 Å and half at 7.15 Å", "energy_meV_per_magnetic_atom": 0.6}]}, "structure": {"origin_choice": 2, "cell": {"a": 5.55, "b": 13.185, "c": 23.783}, "sites": [["Rb", "16g", 0.125, 0.125, 0.4475], ["Ni", "8a", 0.125, 0.125, 0.125], ["Ta", "8b", 0.125, 0.125, 0.625], ["S", "32h", 0.1252, 0.2788, 0.3204]], "relaxed_in": "r²SCAN+rVV10", "starting_structure": "a calculated one from the Alexandria database"}, "ground_state": {"method": "r²SCAN+rVV10", "program": "dft", "energy_above_hull_meV_per_atom": 27}, "notes_on_the_results": {"notes": ["By their coarse meshes of k-points, the list's energies can be several meV off.", "The lowest orders that were compared lie within 1 meV per magnetic atom of each other, so in this method the crystal would order only below about 10 K, if at all, unless other pairs of spins couple more strongly.", "The magnetic order is undecided, since the lowest states are too close to rank with confidence. One of them has opposed spins and no net moment, and the values are for another.", "This is the lowest state found from seven collinear starts. The list's distances and energies, per Ni, are from rougher runs with fewer k-points, on the structure relaxed from parallel spins. In the rougher runs, an opposed order at +0.6 meV per Ni has a gap in r²SCAN+rVV10 that is 0.08 eV wider than parallel spins'. The list leaves out further states, from +0.7 up."]}}